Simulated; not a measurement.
{"formula": "Ta14Al", "space_group": "P4_2/mnm", "property": "Bader charges", "method": {"name": "r²SCAN, with Bader's analysis of the density", "program": "our DFT code", "known_error": "In our tests on over 100 crystals, our DFT code's and VASP's mean charges of an element differed by 0.01 e in the median, and by about 0.3 e at most, in perchlorates, where our DFT code's match a calculation with all the electrons."}, "notes": ["Sites are numbered by element in the order of the structure's list, and are given only where an element's atoms differ by 0.05 e or more.", "A Bader charge is not an oxidation state: in a salt it's usually smaller, and in an alloy it also counts how the atoms share the space.", "Our own script averages the atoms' charges, and gives any maximum of the density on a bond between two like atoms of a non-metal or metalloid to those atoms.", "Electrons between the atoms, as in an electride, count as an atom's unless the density has a maximum there.", "The values leave out spin–orbit coupling."], "structure": {"cell": {"a": 10.216, "c": 5.225}, "sites": [["Ta", "4f", 0.3939, 0.3939, 0], ["Ta", "8i", 0.0669, 0.7422, 0], ["Ta", "8i", 0.1288, 0.4652, 0], ["Ta", "8j", 0.1844, 0.1844, 0.2507], ["Al", "2a", 0, 0, 0]], "relaxed_in": "r²SCAN", "starting_structure": "a calculated one from the Open Quantum Materials Database"}, "values": {"mean_charges_e": {"Ta": -0.01, "Al": 0.15}, "charges_of_unlike_sites_e": {"Ta1": 0.28, "Ta2": -0.39, "Ta3": 0.1, "Ta4": 0.11}, "mean_basin_volumes_Å3": {"Ta": 18.5, "Al": 13.5}}, "ground_state": {"method": "r²SCAN", "program": "our DFT code", "energy_above_hull_meV_per_atom": 31, "magnetic_order": "none"}, "run_times": {"this_property": ["Our DFT code, r²SCAN single point with Bader charges (30 atoms, 160 k-points): 2.0 min on 16 vCPUs (Intel Xeon)."]}}